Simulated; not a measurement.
{"formula": "LuNbO4", "space_group": "I4_1/a", "property": "point defect", "of": {"defect": "Ti on Nb's site"}, "method": {"name": "r²SCAN supercell at one k-point, searched from several starting structures in PBEsol, relaxed in VASP, given its energies by single points in our DFT code, corrected for its size, and set against HSE06's band edges", "program": "VASP 6.6.1 for the supercells' structures, with our DFT code for their energies, our DFT code for the band edges and the permittivity, and pydefect 0.10.1 for the correction", "known_error": "Twenty-four acceptors' levels were 0.26 eV from measured ones on average, and mostly too deep; formation energies were 0.5 eV off for Schottky and Frenkel pairs, nearly all in halides, and a like calculation of neutral oxygen vacancies was 0.8 eV off. All those tests but the oxygen vacancies' had VASP's energies for the supercells, and not our DFT code's. The cells weren't relaxed again in our DFT code, which would usually change the energies only slightly."}, "notes": ["Charges from +3 to −1 were calculated, in a supercell of 60 atoms whose images lie 9.8 Å apart. There, at one mean-value k-point, away from Γ, VASP relaxed 15 defect structures with PBEsol, and then, with r²SCAN, the best at each charge that the defect held. A relaxation stops, often at its first step in the second functional, once it is predicted to gain under 4 meV more in the first or 8 meV in the second, and that gain is counted. One that runs out of steps may have up to 50 meV left. The size correction (after Kumagai and Oba) uses a static permittivity of 15 to 23 by axis.", "Where Ti has a partly filled d or f shell, its levels are less sure, since r²SCAN misplaces such a shell.", "This Ti has no valence electron left to give once the defect's charge is −1, so at +1 the further holes are on the host's atoms. Only the nearest neighbours are listed, so longer bonds may be left out. In such a compound of Nb, HSE06's gap may be too wide as well as too narrow, and the levels' depths err with it. The edges' error also passes into the formation energies of charged states, and of those with a shallow or localised carrier.", "The remaining notes are on the crystal's structure and ground state.", "In a wide-gap oxide of Ti, V, Nb, Ta, Mo or W, the gap in r²SCAN is typically 0 to 15% below the measured edge of absorption, by our tests."], "caution": "Some of these results are doubtful; see the notes after them.", "structure": {"origin_choice": 2, "cell": {"a": 5.134, "c": 10.816}, "sites": [["Lu", "4a", 0, 0.25, 0.125], ["Nb", "4b", 0, 0.25, 0.625], ["O", "16f", 0.1828, 0.0024, 0.2845]], "relaxed_in": "r²SCAN", "starting_structure": "a guess, made by putting other elements into another crystal's structure, and relaxing or resizing it with learned potentials"}, "values": {"host_band_gap_eV": 5.35, "stable_charges": [1, -1], "transition_levels": [{"charges": "+1/-1", "above_valence_band_eV": 1.02, "below_conduction_band_eV": 4.33}], "formation_energy_with_fermi_level_at_valence_band_top_eV": {"+1": null, "-1": 2.64}, "formation_energy_with_fermi_level_in_mid_gap_eV": -0.03, "growth_for_these_energies": {"favours_the_defect": "most", "chemical_potentials_from_elements_at_0_K_eV": {"Ti": -7.78, "Nb": -7.88}, "in_equilibrium_with": ["O₂ gas at 1000 K and 1 bar", "solid Lu₂Ti₂O₇ (structure by analogy)"]}}, "ground_state": {"method": "r²SCAN", "program": "our DFT code", "energy_above_hull_meV_per_atom": 0, "magnetic_order": "none"}, "notes_on_the_results": {"notes": ["Aligned by the mean electrostatic potential, HSE06's valence-band top lies 0.72 eV below r²SCAN's, and its conduction-band bottom 0.46 eV above r²SCAN's, whose gap is 4.16 eV with the supercell's settings. Unless it is said below, a deep level stays put while those edges move, so its depth changes by that edge's shift.", "The formation energies and levels are from single points in our DFT code with r²SCAN, at the same k-point, on the structures that VASP relaxed: the perfect cell's and the defect's at charges of +3, +2, +1, 0 and −1, and also as the trapped hole distorts it. The elements' energies are our DFT code's too, as the chemical potentials are. The structures, the spins, the orbitals that decide which states count and the relaxation that follows a capture are VASP's. So are r²SCAN's own gap and band edges above.", "The level (+1/−1) takes more than one electron at once (negative U), and there the charge 0 lies 0.12 eV higher with its hole self-trapped (and its self-interaction taken out).", "At a charge of −1, it has 4 O at 1.86 Å, where Nb had 4 O at 1.88 Å. At a charge of +1, it has 5 O at 1.82 to 2.12 Å, where Nb had 4 O at 1.88 Å, and lies 0.5 Å off the site, and one O atom has moved 1.1 Å off its site, and two O have formed a bond of 1.51 Å.", "The following capture's numbers are only for information, and aren't settled, since one of its two states is never stable. At a charge of 0 the defect can capture an electron from the conduction-band bottom, which frees 4.45 eV. The atoms then move, by 3.3 amu^½ Å in mass-weighted distance, and give 1.22 eV to phonons, so the emission peaks at 3.23 eV. Of that relaxation, 0.37 eV is the correction for the cell's size, mostly for the ions' polarisation beyond it. The motion and its forces are only those within the cell. By the forces that set off that motion, the phonons' mean energy is 50 meV, and so the Huang–Rhys factor is 24. That makes the band 0.58 eV wide at half its height in the cold, and 0.67 eV at 300 K. The two states' parabolas cross 2.1 eV up, which is the classical barrier to capture without light. Any error in HSE06's gap passes into these energies. This capture is at the level (0/−1), 0.90 eV above the valence-band top and 4.45 eV below the conduction-band bottom. That isn't among the levels above, since the state at a charge of 0 misses being stable by 0.12 eV where it comes nearest. In that state the hole traps itself. 67% of its orbital is on one O, with 6% on another O nearby. The first O's bond to Ti, of 1.86 Å, lengthens by 0.13 Å, its 2 bonds to Lu, of 2.27 to 2.33 Å, lengthen by 0.08 Å, and its bond to Nb, of 2.63 Å, lengthens by 0.30 Å. The O moves 0.22 Å relative to those neighbours.", "With the Fermi level at the valence-band top, the formation energy is 1.74 eV at a charge of 0. By these runs that charge is never stable.", "O₂ is taken as no richer than at 1000 K and 1 bar, and all else is at 0 K. With the Fermi level less than 2.71 eV below the conduction-band bottom its energy is below zero, so it would form until it had pushed the Fermi level back.", "Another form of this crystal is 2 meV per atom lower, so this one may be unstable to a distortion that this supercell can't hold.", "With two or more holes, this defect may have a lower structure than the search found, since two O atoms can then bond, and not every pair was tried. So the values that this is likeliest to change aren't given, and the others are for the structures that were found."]}, "run_times": {"this_property": ["Our DFT code, r²SCAN single point (12 atoms, 75 k-points): 7 s on 4 vCPUs (AMD EPYC).", "Our DFT code, HSE06 single point with band energies (12 atoms, 32 k-points, bands at 2 k-points): 26 s on 16 vCPUs (AMD EPYC).", "Our DFT code, r²SCAN single point with band energies (12 atoms, 128 k-points, bands at 4 k-points): 8 s on 4 vCPUs (AMD EPYC).", "Our DFT code, r²SCAN DFPT Γ-point phonons, permittivity and Born charges with their ground state (12 atoms, 75 k-points, further k-points of its own for the field's response): 24 s on 16 vCPUs (AMD EPYC).", "pydefect, finite-size charge corrections, 22 runs: 2 to 4 s each on 4 vCPUs (AMD EPYC), summing to 64 s.", "Our DFT code, r²SCAN single point, 7 runs (60 atoms, 1 k-point): from 14 s (charged cell) to 37 s (spin-polarised) on 4 vCPUs (Intel Xeon), summing to 2.5 min.", "Our DFT code, r²SCAN single point with band energies (12 atoms, 128 k-points, bands at 15 k-points): 6 s on 4 vCPUs (Intel Xeon).", "Its runs, timed or not, include those on the perfect crystal, and any on an element, but not those behind its hull of competing phases."]}}